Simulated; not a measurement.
{"formula": "Cu2HgIn2S5", "space_group": "Cm", "property": "point defect", "of": {"defect": "In vacancy", "site": ["In", "2a", 0.7924, 0, 0.8068]}, "method": {"name": "r²SCAN supercell at one k-point, searched from several starting structures in PBEsol, corrected for its size, and set against HSE06's band edges", "program": "VASP 6.6.1, with our DFT code for the band edges and the permittivity, and pydefect 0.10.1 for the correction", "known_error": "This sort of defect wasn't checked systematically, but donors' levels deeper than 0.1 eV were 0.4 eV from measured ones on average, and anion vacancies' 0.6 eV, and localised holes were up to 0.8 eV too deep; formation energies were 0.5 eV off for Schottky and Frenkel pairs, nearly all in halides, and a like calculation of neutral oxygen vacancies was 0.8 eV off; those tests had no host whose gap r²SCAN closes."}, "notes": ["Charges from +1 to −3 were calculated, in a supercell of 50 atoms whose images lie 9.7 Å apart. There, at one mean-value k-point, away from Γ, VASP relaxed 26 defect structures with PBEsol, and then, with r²SCAN, the best at each charge that the defect held. A relaxation stops, often at its first step in the second functional, once it is predicted to gain under 4 meV more in the first or 8 meV in the second, and that gain is counted. One that runs out of steps may have up to 50 meV left. The size correction (after Kumagai and Oba) uses a static permittivity of 13.9 to 15.8 by axis, from our DFT code's perturbation theory with r²SCAN. That functional gives this crystal next to no gap, so the permittivity is a rough one, from a coarse k-mesh that avoids the points of high symmetry. Of two sites it is on the one that is lowest at a charge of −3, by 0.77 eV in PBEsol. Its other charges were started only there, and on another site its levels may differ.", "At a charge of −1 or above, the vacancy's holes can bond the anions around it in many ways. So further starting structures brought those anions together, or moved one towards the empty site. The most promising new structures, if any, were also relaxed in r²SCAN, and count where it finds them clearly lower. A still lower one isn't ruled out.", "The remaining notes are on the crystal's structure and ground state.", "r²SCAN puts Cu's and Ag's filled d levels too high, so such a compound's gap is typically 0.6 to 1.1 eV too narrow, and can close."], "caution": "Some of these results are doubtful; see the notes after them.", "structure": {"cell": {"a": 20.693, "b": 3.966, "c": 5.594, "beta": 105.4}, "sites": [["Cu", "2a", 0, 0, 0], ["Cu", "2a", 0.1904, 0, 0.1943], ["Hg", "2a", 0.4031, 0, 0.4162], ["In", "2a", 0.5949, 0, 0.6054], ["In", "2a", 0.7924, 0, 0.8068], ["S", "2a", 0.0946, 0, 0.3321], ["S", "2a", 0.2857, 0, 0.526], ["S", "2a", 0.4997, 0, 0.7936], ["S", "2a", 0.6939, 0, 0.9818], ["S", "2a", 0.9012, 0, 0.1216]], "relaxed_in": "r²SCAN", "starting_structure": "a calculated one, made by putting other elements into a structure from the Materials Project or the Crystallography Open Database and relaxing it with the learned potential PET-OMat"}, "values": {"host_band_gap_eV": 0.74, "stable_charges": [0, -1, -2, -3], "further_charges_may_be_stable": true, "transition_levels": [{"charges": "0/-1", "above_valence_band_eV": null, "below_conduction_band_eV": null}, {"charges": "-1/-2", "above_valence_band_eV": null, "below_conduction_band_eV": null}, {"charges": "-2/-3", "above_valence_band_eV": 0.5, "below_conduction_band_eV": 0.24, "kind": "hole localised at the defect"}], "formation_energy_with_fermi_level_at_valence_band_top_eV": {"0": null, "-1": 2.42, "-2": 2.58, "-3": 3.08}, "formation_energy_with_fermi_level_in_mid_gap_eV": 1.83, "growth_for_these_energies": {"favours_the_defect": "most", "chemical_potentials_from_elements_at_0_K_eV": {"In": -1.72}, "in_equilibrium_with": ["the phases into which the crystal would decompose, in its place", "solid HgS from the Materials Project", "solid CuInS₂ from the Materials Project", "solid Cu₂InS₃ from Alexandria", "solid HgIn₂S₄ from the Materials Project"]}, "opposite_growth": {"chemical_potentials_from_elements_at_0_K_eV": {"In": -1.29}, "in_equilibrium_with": ["the phases into which the crystal would decompose, in its place", "elemental Hg", "solid HgS from the Materials Project", "solid HgIn₂S₄ from the Materials Project"], "adds_to_formation_energy_eV": 0.43}, "unpaired_electrons": {"-1": 0, "-2": 1, "-3": 0}}, "ground_state": {"method": "r²SCAN", "program": "our DFT code", "energy_above_hull_meV_per_atom": 13, "magnetic_order": "none"}, "notes_on_the_results": {"notes": ["Aligned by the mean electrostatic potential, HSE06's valence-band top lies 0.61 eV below r²SCAN's, and its conduction-band bottom 0.13 eV above r²SCAN's, whose gap is 0.00 eV with the supercell's settings. Since its bands meet or nearly do, r²SCAN's edges needn't be the same states as HSE06's, so whatever rests on them is rough. Spin–orbit coupling is left out, and may narrow that gap by up to a few tenths of an eV. Unless it is said below, a deep level stays put while those edges move, so its depth changes by that edge's shift.", "The level (0/−1) isn't settled: at a charge of 0, its hole might trap itself in so polar a crystal, and no distortion that would trap it was calculated. The level (−1/−2) isn't settled, since if the localised hole comes out too deep, it comes out too near the valence band. The crossing (−1/−3) doesn't depend on that, and lies 0.33 eV above the valence-band top. At the level (−2/−3) the hole is localised on and around one Cu (one with 4 S neighbours). Its energy is taken from the orbital that it empties, in the distorted cell with that orbital filled, since r²SCAN would spread it out, and moves with the valence-band top from r²SCAN to HSE06. In our tests holes that spread this far over their neighbours came out 0.2 to 0.3 eV too deep in a cell of the usual size. It isn't known whether the defect can turn positive.", "At a charge of −3, its 4 nearest S (at first 2.46 to 2.51 Å away) move about 0.15 Å inwards. At a charge of −1, one S atom nearby moves 1.1 Å, and then has 1 S at 2.13 Å, 1 Cu at 2.31 Å and 1 In at 2.53 Å, while one other S atom moves 0.9 Å towards the site. At a charge of −2 the defect has the localised hole. 28% of its orbital is on one Cu, with 22% on another Cu and 16% on one S nearby. The first Cu's 4 bonds to S, of 2.27 to 2.36 Å, change by between −0.03 and +0.02 Å.", "These energies put the crystal 13 meV per atom above its competing phases of other formulas, which is within the functional's error, so it is taken as level with them, which narrows the chemical potentials' range or fixes them.", "The following capture's numbers are only for information, and aren't settled, since the carrier is loosely trapped, and in GaN such a one's emission came out 0.8 eV too low. At a charge of −2 the defect can capture an electron from the conduction-band bottom, which frees 0.24 eV. The atoms then move, by 2.2 amu^½ Å in mass-weighted distance, and give 0.13 eV to phonons, so the emission peaks at 0.11 eV. Of that relaxation, 0.07 eV is the correction for the cell's size, mostly for the ions' polarisation beyond it. The motion and its forces are only those within the cell. They relax too little within the cell for the phonons' energy to be told from noise, but by a classical estimate the band is 0.19 eV wide at half its height at 300 K. As it came, that energy is 30 meV, for a Huang–Rhys factor of 4.4, which is only for information. The two states' parabolas cross 0.02 eV up, which is the classical barrier to capture without light. Any error in HSE06's gap passes into these energies.", "These further numbers aren't settled. A state at a charge of +1 isn't counted, since this method can't put a further, loosely held hole on the same footing as the trapped first one. If it is counted, then by r²SCAN's own states, at +1, 0, −1, −2 and −3, without the trapped one, (0/−1) lies 0.33 eV inside the valence band, and (+1/−1) lies 0.07 eV above the valence-band top.", "With the Fermi level at the conduction-band bottom, Cu on In's site and a distant vacancy of Cu together cost 1.0 eV less, so there this vacancy may turn into such a pair. With the Fermi level at the valence-band top, Hg on In's site and a distant vacancy of Hg together cost 0.7 eV less, so there this vacancy may turn into such a pair. Whether the perfect crystal traps a hole as deeply isn't known.", "These numbers aren't settled, and are only for information. With the Fermi level at the valence-band top, the formation energy came out at 2.39 eV or less at a charge of 0. A bound isn't a run's energy, but that of the next charge with a weakly bound carrier added. Counted from the valence-band top, the runs put the level (−1/−2) at 0.16 eV.", "The size correction reaches 2.0 eV, so the energy at a charge of −3 is less sure. The charge −2 is stable by only 0.17 eV, which is within this method's error, so it may not be stable at all. Only the nearest neighbours are listed, so longer bonds may be left out."]}, "run_times": {"this_property": ["Our DFT code, r²SCAN single point (10 atoms, 40 k-points): 10 s on 4 vCPUs (AMD EPYC).", "Our DFT code, HSE06 single point with band energies, 2 runs (10 atoms, 100 k-points): 4.4 min (bands at 1 k-point) and 7.2 min (bands at 5 k-points) on 16 vCPUs (AMD EPYC).", "Our DFT code, HSE06 single point (10 atoms, 100 k-points): 3.1 min on 16 vCPUs (AMD EPYC).", "Our DFT code, r²SCAN single point with band energies (10 atoms, 100 k-points, bands at 4 k-points): 22 s on 4 vCPUs (AMD EPYC).", "Our DFT code, r²SCAN DFPT permittivity and Born charges with their ground state (10 atoms, 48 k-points): 2.5 min on 16 vCPUs (AMD EPYC).", "Our DFT code, r²SCAN DFPT Γ-point phonons with their ground state (10 atoms, 48 k-points): 17 min on 16 vCPUs (AMD EPYC).", "pydefect, finite-size charge corrections, 34 runs: 2 to 4 s each on 4 vCPUs, summing to 76 s.", "Its runs, timed or not, include those on the perfect crystal, and any on an element, but not those behind its hull of competing phases."]}}